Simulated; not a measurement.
{"formula": "CuBr2·4H2O", "space_group": "P2_1/c", "property": "magnetic ordering temperature, exchange couplings and magnons", "method": {"name": "r²SCAN+U+rVV10 (U = 3 eV on Cu) fit to collinear orders' energies, with a classical Monte Carlo", "program": "The DFT code and UppASD 6.0.2", "known_error": "Our tests had too few crystals with such spins to give its error."}, "notes": ["These values belong to the calculated collinear order, which may well not be the real one, and another order would have others.", "The couplings are from the energies of collinear orders, with the relaxed crystal held. 13 runs were made, in cells of up to 60 atoms. The k-meshes have 18 to 30 points.", "Without a U, this fit gave KCuF₃ five times its measured temperature, so with spins on Cu its temperatures may be far too high.", "The model leaves out anisotropy, which can hold a collinear order against a small gain.", "The Curie–Weiss temperature is much rougher than an ordering temperature, and can have the wrong sign where couplings compete.", "A coupling's neighbours are the number of such pairs that an atom of its first site has, on average.", "With the same couplings, quantum spins S would have mean-field and Curie–Weiss temperatures (S + 1)/S times as large as these classical ones.", "With a U the couplings and magnons may still be too strong. Classical spins order too low, which can hide that in the temperature.", "The remaining notes are on the crystal's structure and ground state.", "In our tests on ten oxides and oxychlorides of divalent Cu, the gap in r²SCAN with a U missed measured ones by 0.4 eV on average, and was from 1.0 too narrow to 0.4 too wide.", "r²SCAN+U+rVV10 can choose the wrong magnetic order, or give one to a crystal that really has none."], "caution": "Some of these results are doubtful; see the notes after them.", "structure": {"cell": {"a": 4.096, "b": 7.151, "c": 11.766, "beta": 105.51}, "sites": [["Cu", "2a", 0, 0, 0], ["O", "4e", 0.1575, 0.0611, 0.1692], ["O", "4e", 0.2452, 0.0567, 0.7061], ["H", "4e", 0.0015, 0.5181, 0.2848], ["H", "4e", 0.2104, 0.1904, 0.6871], ["H", "4e", 0.2271, 0.5091, 0.132], ["H", "4e", 0.3798, 0.003, 0.2094], ["Br", "4e", 0.4168, 0.7512, 0.5219]], "relaxed_in": "r²SCAN+U+rVV10 (U = 3 eV on Cu)", "starting_structure": "a calculated one from the Materials Project"}, "values": {"neel_temperature_K": null, "mean_field_temperature_K": null, "curie_weiss_temperature_K": -13, "model_keeps_the_order": false, "magnon_bandwidth_meV": null, "mean_spins_with_what_they_induce_μB": {"Cu": 1.0}, "chief_couplings": [{"pair": "Cu–Cu", "distance_Å": 4.1, "neighbours": 2, "spins": "opposed", "J_meV": 0.11}, {"pair": "Cu–Cu", "distance_Å": 6.88, "neighbours": 4, "spins": "parallel", "J_meV": 0.01}, {"pair": "Cu–Cu", "distance_Å": 7.16, "neighbours": 4, "spins": "opposed", "J_meV": -0.02}, {"pair": "Cu–Cu", "distance_Å": 7.16, "neighbours": 2, "spins": "parallel", "J_meV": 0.02}, {"pair": "Cu–Cu", "distance_Å": 8.24, "neighbours": 2, "spins": "opposed", "J_meV": -1.81}]}, "ground_state": {"method": "r²SCAN+U+rVV10", "program": "dft", "energy_above_hull_meV_per_atom": 0, "magnetic_order": "antiferromagnetic"}, "notes_on_the_results": {"notes": ["They are fitted to E = −Σ J e·e over pairs of unit vectors, so a positive J favours parallel spins. There are 5 couplings, out to 8.2 Å, which take in those of longer bonds. The fit has no separate term for 2 bonds within that reach, the shortest at 8.19 Å, so their couplings are either missing or taken in by others. The model lacks a coupling between spins two steps apart along a row of neighbours, at 8.2 Å, which no order in a merely doubled cell can show. The fit misses the energies by 0.00 meV per spin, where those energies span 3.8 meV per spin. One of the orders lies 0.13 meV per spin below the calculated order.", "All of one atom's couplings add up to: Cu +3.53 meV. In such a sum each counts as positive where it favours this order. In the model, parallel spins lie 3.5 meV per spin above this order, with the structure held.", "Cooled in UppASD, the model ends in a spiral or canted state, 0.14 meV per spin below this order. That gain is 7.1% of the cooled state's energy. In that state the Cu–Cu pairs at 4.10 Å that are opposed in this order have a mean cosine of +1.00, and the Cu–Cu pairs at 7.16 Å that are parallel in this order have a mean cosine of −1.00.", "In a classical Monte Carlo (UppASD) the cooled state orders at 3.9 K, against 15 K in mean field. Since that state isn't the collinear order that was calculated, neither of its temperatures is given as a value. In one direction its order has next to no stiffness, since its layers or chains are hardly coupled or since couplings cancel, and a lone layer or chain of such spins never quite orders. So the Monte Carlo's figure is only an estimate: the temperature at which the order spreads across the finite sample that was simulated, or across one of its layers. Whether and where the real crystal orders would depend on its anisotropy and on quantum fluctuations, which are left out."]}, "run_times": {"this_property": ["r²SCAN+U+rVV10 single point, 13 runs (spin-polarised): from 4 s (30 atoms, 30 k-points) to 20 s (60 atoms, 18 k-points) on 16 vCPUs, summing to 2.8 min.", "UppASD, classical Heisenberg Monte Carlo temperature scan with the model's ground state (4 spins and 28 couplings per cell, supercells of some thousands of spins): 34 s on 16 vCPUs (Intel Xeon).", "Together these used 54 vCPU-minutes."]}}